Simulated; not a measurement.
{"material": "amorphous Zr₀.₆Al₀.₄O₁.₈ on monolayer MoS₂", "family": "amorphous insulators on monolayer channels", "design": {"channel": "MoS2", "host": "Zr", "guest": "Al", "share": 0.4, "nitrogen": 0}, "what": "one periodic stack of amorphous Zr₀.₆Al₀.₄O₁.₈ and monolayer MoS₂, with two interfaces", "formula": "Al16Mo12Zr24H8O76S24", "method": "A stack is periodic, with one perfect trigonal prismatic sheet of 12 formula units between the two faces of a film of the insulator. The film was melted and quenched alone by the learned potential PET-MAD, with every mass set to 25 u, and four hydrogens on each face, which extra anions balance (two H₂O in an oxide). Restraints kept it within 21 Å, the anions apart, and each hydrogen on an anion near its face. That potential, with D3's dispersion, laid the sheet on the film and set the stack's height. Then r²SCAN+rVV10 relaxed its atoms for up to about eight steps at Γ, and r²SCAN at one other k-point lined up the sheet and the film's middle by the potentials at their atoms. The insulator's edges are medians over 6 cells of the glass alone, which PET-MAD quenched and r²SCAN relaxed. They are from PBE0 with 1/ε∞ of exact exchange, in one snapshot of PET-MAD's zero-point and 300 K vibrations. The sheet is cut from the 2H crystal, as r²SCAN+rVV10 relaxes that. Its edges are the free sheet's in HSE06, each moved as spin–orbit coupling moves r²SCAN's. The code is our DFT code, but for the crystal, the spin–orbit shifts and the glass's ε∞, which are VASP's.", "check_against_measurements": {"summary": "This method failed its check, against 20 barriers for holes by photoemission on MoS₂ and WS₂ of one or more layers. A change of insulator was 1.31 eV off (root mean square), where 0.5 was allowed and predicting no change gives 1.28. The values were 1.0 eV off, and the worst, one each of TiO₂ and ZnO, 2.5 eV. Three changes of channel on silica were 0.95 eV off, against 0.57. Six conduction edges by internal photoemission were from 0.4 eV too low to 1.4 eV too high. These figures are from before hydrogen was tethered to the anions in the melt. The channel's gap, which the barrier for electrons subtracts, is unchecked, as are the density, the permittivity and the bonds.", "properties": {}}, "caveats": ["The barriers rest on the dipoles of the film's faces, which the potential and the assumed amount of hydrogen set, and the standard errors leave that out. The potential feels no long-range field, and nothing keeps a film unpolarised. So a stack's barriers are for the film's middle, between faces whose own can differ by 2 eV. An insulator that is grown on a sheet may meet it quite differently, and its screening of the sheet's gap isn't included.", "A stack has a gap if r²SCAN gives it over 0.3 eV at its one k-point. The others are averaged in, and the mean is unsound if they are the majority.", "By our own rule, a cell is partly crystallised if its cations' strongest Bragg peak is over half a perfect crystal's. Glassy ones have 0.15 to 0.4 of it, and some lie between.", "The hybrid's gaps of these glasses can miss those of real films by about 2 eV either way. Silica's is 9.9 eV against a measured 8.9 (Afanas'ev and Stesmans, 2000).", "The quick quench leaves defects in some films, such as molecules of water, or silicon with under four anions."], "against_photoemission": "This very pair wasn't compared. In the check's ZrO₂ on monolayer MoS₂, the barrier for holes is 1.51 eV below one group's measured value. In the check's ZrO₂ on multilayer MoS₂, the barrier for holes is 0.23 eV above one group's measured value. Those two groups' measurements conflict by about 1.7 eV, once the calculated change with thickness is allowed for. This design may miss by another amount.", "this_stack": {"electron_barrier_ev": 2.094, "hole_barrier_ev": 1.898, "r2scan_gap_at_one_k_point_ev": 2.118}, "mean_of_all_stacks": {"electron_barrier_ev": 2.16, "hole_barrier_ev": 1.831, "percent_with_a_gap": 100.0}, "partly_crystallised": false, "strongest_bragg_peak_of_the_cations": 0.236, "closest_pair_across_without_hydrogen": {"atoms": "S–O", "angstrom": 3.08}, "hydrogens_on_no_anion": 0, "oxygens_with_two_or_more_hydrogens": 1, "quench_ps": 14.4, "structure_from_learned_potential": {"lattice_angstrom": [[11.0, 0.0, 0.0], [-5.5, 9.526, 0.0], [0.0, 0.0, 25.287]], "sites_fractional": [["Mo", 0.1787, 0.6644, 0.0575], ["S", 0.8463, 0.3319, 0.9958], ["S", 0.8451, 0.3301, 0.1185], ["Mo", 0.3452, 0.9976, 0.0571], ["S", 0.0124, 0.664, 0.9959], ["S", 0.0122, 0.6649, 0.119], ["Mo", 0.1785, 0.1637, 0.057], ["S", 0.8449, 0.8289, 0.9959], ["S", 0.8466, 0.8322, 0.1189], ["Mo", 0.3438, 0.4958, 0.0582], ["S", 0.0125, 0.165, 0.9955], ["S", 0.0115, 0.164, 0.1182], ["Mo", 0.5119, 0.8319, 0.0574], ["S", 0.1792, 0.498, 0.9961], ["S", 0.1775, 0.4973, 0.1192], ["Mo", 0.5117, 0.33, 0.0576], ["S", 0.1784, 0.9971, 0.9958], ["S", 0.1785, 0.9977, 0.1184], ["Mo", 0.6807, 0.6642, 0.0584], ["S", 0.3454, 0.3311, 0.996], ["S", 0.3444, 0.3292, 0.1192], ["Mo", 0.8454, 0.9968, 0.0565], ["S", 0.5132, 0.6636, 0.9983], ["S", 0.5118, 0.6647, 0.1192], ["Mo", 0.6788, 0.1638, 0.0567], ["S", 0.3455, 0.8312, 0.996], ["S", 0.3454, 0.8321, 0.1189], ["Mo", 0.8464, 0.4977, 0.0576], ["S", 0.5116, 0.1644, 0.9955], ["S", 0.5122, 0.1634, 0.1188], ["Mo", 0.0121, 0.8305, 0.0572], ["S", 0.6799, 0.4982, 0.9971], ["S", 0.6791, 0.4966, 0.1192], ["Mo", 0.012, 0.331, 0.0572], ["S", 0.6781, 0.9968, 0.995], ["S", 0.6795, 0.9972, 0.1176], ["O", 0.5784, 0.2399, 0.2881], ["O", 0.0653, 0.263, 0.4782], ["O", 0.8992, 0.8978, 0.7466], ["O", 0.1459, 0.5413, 0.5255], ["O", 0.8932, 0.3734, 0.2555], ["Al", 0.5844, 0.0393, 0.8121], ["Al", 0.3483, 0.4275, 0.6891], ["O", 0.6753, 0.9776, 0.7732], ["Zr", 0.4131, 0.1657, 0.7372], ["Al", 0.1638, 0.2352, 0.7792], ["Zr", 0.4772, 0.5624, 0.3909], ["O", 0.5212, 0.4204, 0.4452], ["Zr", 0.6, 0.927, 0.4316], ["O", 0.5639, 0.5084, 0.6038], ["Zr", 0.6715, 0.3265, 0.463], ["O", 0.7969, 0.4348, 0.6071], ["Zr", 0.2273, 0.7549, 0.5039], ["Zr", 0.367, 0.0175, 0.4074], ["O", 0.1862, 0.3897, 0.6611], ["O", 0.6128, 0.6213, 0.7867], ["O", 0.4194, 0.3128, 0.6816], ["O", 0.2114, 0.0806, 0.427], ["O", 0.7999, 0.0866, 0.6826], ["O", 0.8742, 0.681, 0.3929], ["Zr", 0.0062, 0.2117, 0.6586], ["O", 0.437, 0.2144, 0.3787], ["Zr", 0.4239, 0.8136, 0.7303], ["O", 0.291, 0.4251, 0.5657], ["O", 0.0382, 0.7189, 0.5336], ["Zr", 0.026, 0.0508, 0.4494], ["O", 0.5351, 0.7046, 0.5684], ["Zr", 0.2617, 0.731, 0.3295], ["O", 0.6021, 0.7749, 0.3955], ["Zr", 0.773, 0.669, 0.7374], ["O", 0.6545, 0.228, 0.8093], ["O", 0.0702, 0.5582, 0.6214], ["O", 0.8308, 0.3287, 0.5115], ["O", 0.4035, 0.8715, 0.4586], ["Al", 0.6947, 0.7966, 0.5342], ["O", 0.5173, 0.9329, 0.8663], ["O", 0.2722, 0.3595, 0.4012], ["O", 0.5276, 0.003, 0.3708], ["Zr", 0.1778, 0.4639, 0.4374], ["O", 0.8217, 0.8188, 0.5802], ["O", 0.2283, 0.7067, 0.8804], ["Al", 0.6537, 0.0847, 0.6528], ["O", 0.7067, 0.1163, 0.5869], ["O", 0.9685, 0.449, 0.7171], ["O", 0.056, 0.6014, 0.3162], ["O", 0.2181, 0.3009, 0.8442], ["O", 0.4214, 0.6064, 0.6658], ["Al", 0.1579, 0.2635, 0.5375], ["O", 0.9862, 0.3759, 0.3957], ["O", 0.7226, 0.9476, 0.5004], ["O", 0.4966, 0.9273, 0.6595], ["O", 0.7091, 0.4814, 0.6968], ["O", 0.9861, 0.7194, 0.7147], ["O", 0.5672, 0.3421, 0.5377], ["O", 0.445, 0.139, 0.5999], ["O", 0.6701, 0.6642, 0.4892], ["Zr", 0.3202, 0.9307, 0.6187], ["Zr", 0.9382, 0.5109, 0.5522], ["Zr", 0.485, 0.488, 0.5222], ["O", 0.7838, 0.1664, 0.3254], ["O", 0.8942, 0.0625, 0.4013], ["O", 0.2058, 0.1057, 0.7583], ["O", 0.5616, 0.4396, 0.8783], ["Al", 0.4017, 0.1583, 0.5321], ["Zr", 0.018, 0.8871, 0.561], ["O", 0.3155, 0.2575, 0.5073], ["Al", 0.833, 0.0173, 0.744], ["O", 0.6778, 0.0621, 0.2253], ["O", 0.0044, 0.2489, 0.5797], ["Zr", 0.4351, 0.5022, 0.8178], ["O", 0.2428, 0.723, 0.6939], ["O", 0.4806, 0.1414, 0.4737], ["Al", 0.6262, 0.3719, 0.829], ["O", 0.6196, 0.2105, 0.6886], ["Al", 0.5797, 0.344, 0.341], ["O", 0.2195, 0.8559, 0.3704], ["Al", 0.8586, 0.1993, 0.3894], ["Al", 0.3492, 0.2669, 0.429], ["Al", 0.3957, 0.7566, 0.8586], ["O", 0.3967, 0.8693, 0.2792], ["Zr", 0.2565, 0.5685, 0.6034], ["Zr", 0.8314, 0.1548, 0.528], ["Al", 0.0583, 0.6167, 0.6868], ["O", 0.7305, 0.384, 0.3845], ["O", 0.8249, 0.5328, 0.4816], ["O", 0.6995, 0.7343, 0.6816], ["Zr", 0.5967, 0.3524, 0.6244], ["O", 0.2962, 0.4042, 0.7558], ["O", 0.2616, 0.9648, 0.5376], ["O", 0.0528, 0.0643, 0.6509], ["O", 0.3143, 0.6023, 0.3687], ["O", 0.7327, 0.1521, 0.4427], ["O", 0.2904, 0.0032, 0.6897], ["O", 0.1051, 0.8562, 0.6274], ["O", 0.7783, 0.4993, 0.7962], ["O", 0.43, 0.6194, 0.8832], ["O", 0.1242, 0.6294, 0.4349], ["O", 0.3975, 0.6882, 0.7929], ["O", 0.9411, 0.8558, 0.4785], ["O", 0.0609, 0.0755, 0.5336], ["Al", 0.5834, 0.6648, 0.6304], ["Zr", 0.9494, 0.5557, 0.3842], ["Zr", 0.5748, 0.0609, 0.2891], ["O", 0.4366, 0.9857, 0.7672], ["O", 0.9999, 0.1796, 0.7494], ["Al", 0.8223, 0.6829, 0.4572], ["O", 0.3207, 0.7697, 0.5762], ["O", 0.382, 0.5578, 0.4702], ["O", 0.5506, 0.4862, 0.3379], ["O", 0.471, 0.3201, 0.793], ["Zr", 0.0809, 0.9384, 0.7016], ["Zr", 0.7769, 0.372, 0.7383], ["H", 0.8383, 0.2458, 0.3006], ["H", 0.9578, 0.4633, 0.2728], ["H", 0.8057, 0.3729, 0.2506], ["H", 0.7742, 0.1278, 0.2174], ["H", 0.2118, 0.7797, 0.8924], ["H", 0.4453, 0.609, 0.9202], ["H", 0.6138, 0.4941, 0.9086], ["H", 0.1926, 0.2527, 0.8775]]}, "structure_after_r2scan": {"lattice_angstrom": [[11.0, 0.0, 0.0], [-5.5, 9.526, 0.0], [0.0, 0.0, 25.287]], "sites_fractional": [["Mo", 0.2201, 0.6338, 0.0568], ["S", 0.8864, 0.3003, 0.9948], ["S", 0.8859, 0.299, 0.1184], ["Mo", 0.3867, 0.967, 0.0563], ["S", 0.0532, 0.633, 0.9951], ["S", 0.0533, 0.6335, 0.1187], ["Mo", 0.2196, 0.1331, 0.0564], ["S", 0.8865, 0.7993, 0.9948], ["S", 0.8869, 0.8007, 0.1184], ["Mo", 0.3854, 0.4658, 0.0571], ["S", 0.0532, 0.1338, 0.9946], ["S", 0.0526, 0.1329, 0.118], ["Mo", 0.5533, 0.8009, 0.057], ["S", 0.2195, 0.467, 0.995], ["S", 0.219, 0.4665, 0.1186], ["Mo", 0.5526, 0.2999, 0.0564], ["S", 0.2195, 0.9662, 0.9946], ["S", 0.2202, 0.9668, 0.1182], ["Mo", 0.7207, 0.6334, 0.0571], ["S", 0.3855, 0.3, 0.9948], ["S", 0.3858, 0.2991, 0.1185], ["Mo", 0.886, 0.9664, 0.0561], ["S", 0.5535, 0.633, 0.9963], ["S", 0.5531, 0.6334, 0.1186], ["Mo", 0.7193, 0.1332, 0.0563], ["S", 0.3868, 0.8, 0.9951], ["S", 0.3869, 0.8012, 0.1186], ["Mo", 0.8868, 0.4666, 0.057], ["S", 0.553, 0.1339, 0.9943], ["S", 0.5528, 0.1336, 0.118], ["Mo", 0.0532, 0.7998, 0.0567], ["S", 0.7207, 0.4669, 0.9951], ["S", 0.7195, 0.466, 0.1187], ["Mo", 0.0528, 0.3001, 0.0566], ["S", 0.719, 0.9664, 0.9945], ["S", 0.7206, 0.9671, 0.118], ["O", 0.567, 0.2452, 0.2878], ["O", 0.0538, 0.2713, 0.4787], ["O", 0.8866, 0.908, 0.7474], ["O", 0.1345, 0.5494, 0.5261], ["O", 0.8863, 0.3769, 0.255], ["Al", 0.5736, 0.0535, 0.8131], ["Al", 0.3353, 0.4378, 0.6896], ["O", 0.6628, 0.9901, 0.7739], ["Zr", 0.3992, 0.1774, 0.7378], ["Al", 0.1512, 0.2475, 0.78], ["Zr", 0.4651, 0.5678, 0.391], ["O", 0.5093, 0.4272, 0.4456], ["Zr", 0.5864, 0.9341, 0.4314], ["O", 0.5547, 0.519, 0.6032], ["Zr", 0.6584, 0.3337, 0.4627], ["O", 0.7847, 0.4409, 0.6073], ["Zr", 0.2154, 0.7645, 0.5044], ["Zr", 0.3544, 0.0248, 0.4066], ["O", 0.1726, 0.4009, 0.6619], ["O", 0.5968, 0.6302, 0.7856], ["O", 0.4063, 0.3231, 0.6819], ["O", 0.1999, 0.087, 0.4266], ["O", 0.7874, 0.0968, 0.6836], ["O", 0.8626, 0.6882, 0.3934], ["Zr", 0.9928, 0.2225, 0.6593], ["O", 0.4259, 0.2224, 0.3783], ["Zr", 0.4097, 0.8266, 0.7322], ["O", 0.2789, 0.4308, 0.5666], ["O", 0.025, 0.7254, 0.5344], ["Zr", 0.0163, 0.0609, 0.4497], ["O", 0.5217, 0.7127, 0.5681], ["Zr", 0.2503, 0.7379, 0.3295], ["O", 0.5883, 0.7804, 0.3967], ["Zr", 0.7603, 0.6792, 0.7373], ["O", 0.6428, 0.2419, 0.8093], ["O", 0.0591, 0.5679, 0.6216], ["O", 0.8152, 0.3339, 0.5123], ["O", 0.391, 0.881, 0.4585], ["Al", 0.6814, 0.8037, 0.5338], ["O", 0.5084, 0.9477, 0.8676], ["O", 0.2611, 0.366, 0.4017], ["O", 0.5138, 0.0076, 0.37], ["Zr", 0.1667, 0.4716, 0.4375], ["O", 0.8086, 0.8267, 0.58], ["O", 0.2195, 0.7181, 0.8814], ["Al", 0.6411, 0.0939, 0.6537], ["O", 0.6951, 0.1238, 0.5878], ["O", 0.9549, 0.4574, 0.7164], ["O", 0.0446, 0.6074, 0.3171], ["O", 0.2049, 0.3136, 0.845], ["O", 0.4091, 0.6143, 0.6648], ["Al", 0.1449, 0.2709, 0.5382], ["O", 0.9736, 0.3829, 0.3964], ["O", 0.7087, 0.9548, 0.5005], ["O", 0.4836, 0.9373, 0.6609], ["O", 0.6955, 0.4908, 0.6965], ["O", 0.9731, 0.729, 0.7141], ["O", 0.5541, 0.3482, 0.5382], ["O", 0.4309, 0.1472, 0.6007], ["O", 0.6586, 0.6698, 0.49], ["Zr", 0.3069, 0.9391, 0.6197], ["Zr", 0.9272, 0.517, 0.5525], ["Zr", 0.4713, 0.4939, 0.5225], ["O", 0.7714, 0.1708, 0.3254], ["O", 0.8823, 0.0715, 0.4026], ["O", 0.1933, 0.118, 0.7589], ["O", 0.5545, 0.4562, 0.8787], ["Al", 0.3887, 0.1655, 0.5324], ["Zr", 0.0047, 0.8943, 0.5611], ["O", 0.3018, 0.264, 0.5074], ["Al", 0.8208, 0.0281, 0.7451], ["O", 0.6668, 0.0686, 0.2242], ["O", 0.9917, 0.2587, 0.5801], ["Zr", 0.4223, 0.5147, 0.8188], ["O", 0.2298, 0.7356, 0.6946], ["O", 0.4654, 0.1505, 0.473], ["Al", 0.6147, 0.3857, 0.8288], ["O", 0.607, 0.2201, 0.6889], ["Al", 0.5685, 0.3506, 0.3404], ["O", 0.2072, 0.8621, 0.3706], ["Al", 0.8451, 0.207, 0.3897], ["Al", 0.3383, 0.2733, 0.4293], ["Al", 0.3883, 0.7713, 0.8607], ["O", 0.3837, 0.875, 0.2785], ["Zr", 0.2442, 0.576, 0.6034], ["Zr", 0.8182, 0.1617, 0.5283], ["Al", 0.0457, 0.626, 0.6869], ["O", 0.7184, 0.3913, 0.3845], ["O", 0.8137, 0.5394, 0.4813], ["O", 0.6878, 0.7446, 0.6812], ["Zr", 0.5845, 0.3614, 0.6243], ["O", 0.2839, 0.4163, 0.7563], ["O", 0.2486, 0.9727, 0.5377], ["O", 0.0408, 0.0762, 0.6523], ["O", 0.3008, 0.6077, 0.3693], ["O", 0.7179, 0.1594, 0.4424], ["O", 0.2781, 0.0132, 0.6909], ["O", 0.093, 0.8671, 0.6278], ["O", 0.7658, 0.5127, 0.7952], ["O", 0.4283, 0.6386, 0.8849], ["O", 0.1134, 0.6377, 0.4356], ["O", 0.3853, 0.7015, 0.7945], ["O", 0.9301, 0.8644, 0.4785], ["O", 0.0457, 0.083, 0.5344], ["Al", 0.5718, 0.6742, 0.63], ["Zr", 0.9384, 0.5633, 0.3851], ["Zr", 0.5631, 0.066, 0.2879], ["O", 0.4243, 0.9991, 0.7687], ["O", 0.987, 0.1909, 0.7505], ["Al", 0.8113, 0.6905, 0.4577], ["O", 0.3067, 0.7785, 0.577], ["O", 0.369, 0.5644, 0.4708], ["O", 0.5386, 0.4926, 0.3379], ["O", 0.4576, 0.3323, 0.794], ["Zr", 0.0685, 0.9487, 0.7023], ["Zr", 0.7642, 0.3826, 0.7381], ["H", 0.827, 0.2478, 0.2998], ["H", 0.9483, 0.4674, 0.2722], ["H", 0.7997, 0.3761, 0.2471], ["H", 0.7652, 0.1214, 0.216], ["H", 0.1935, 0.7874, 0.8889], ["H", 0.4605, 0.6339, 0.92], ["H", 0.6132, 0.5194, 0.9059], ["H", 0.1772, 0.2662, 0.8784]]}, "definitions": "The barrier for holes is the channel's valence edge less the insulator's, and that for electrons is the insulator's conduction edge less the channel's. By our own rule, the glass's valence edge passes over one filled level for every 20 anions, which in oxides usually puts it 0.2 to 0.7 eV under the highest, and with nitrogen can put it further. Its conduction edge passes over up to as many empty levels that are spread over fewer than ten atoms.", "run_times": ["r²SCAN and HSE06 on the channel in our DFT code, 2 runs (3 to 12 atoms): 8 to 30 s each on 16 vCPUs (AMD EPYC, Intel Xeon).", "melt, quench and vibrations of the glass with PET-MAD, 6 runs (112 atoms): 2,454 to 3,212 s each on 4 vCPUs (AMD EPYC).", "r²SCAN relaxation of the glass in our DFT code, 6 runs (112 atoms): 98 to 473 s each on 16 vCPUs (AMD EPYC, Intel Xeon).", "levels of the glass in our DFT code, once with HSE06 and twice with dielectric-dependent PBE0, 6 runs (112 atoms): 279 to 484 s each on 16 vCPUs (AMD EPYC, Intel Xeon).", "melt and quench of the film with PET-MAD, 16 runs (124 atoms): 737 to 2,290 s each on 4 vCPUs (AMD EPYC, Intel Xeon).", "relaxation of the sheet on the film with PET-MAD and D3, 16 runs (160 atoms): 459 to 663 s each on 4 vCPUs (AMD EPYC).", "r²SCAN+rVV10 relaxation of the stack in our DFT code, 16 runs (160 atoms): 52 to 189 s each on 16 vCPUs (AMD EPYC, Intel Xeon)."]}